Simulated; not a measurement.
{"title": "HCl breaking the Si–Si dimer bond of (*Si)₂(*SiCl)SiCl, on Si(100)-(2×1), with one Cl on each dimer atom (doped with As)", "sort": "cleavage of a dimer bond", "process": "chemical etching, by neutral molecules or atoms in a vacuum, with no ions, light or solvent", "equation": "(*Si)₂(*SiCl)SiCl + HCl(g) → (*Si)₂SiCl₂ + *SiHCl", "notation": "A star marks an atom that is bound to the rest of the solid, a dot a dangling bond, and (g) one molecule or atom in the gas.", "surface": "Si(100)-(2×1), with one Cl on each dimer atom. As took the place of one Si atom below the surface, two bonds from the reacting atom. The cell is neutral.", "molecules": ["HCl, hydrogen chloride"], "series": [{"series": "A molecule breaks one of a surface atom's bonds (the proton's relay: none; the surface: Si(100)-(2×1), with one Cl on each dimer atom; the site: 1; the bond: to *SiCl (a dimer bond); the atom's end groups: Cl; the atom's bonds to the solid: 3; the dopant: As)", "what_changes": "the etchant", "here": "HCl"}, {"series": "A molecule breaks one of a surface atom's bonds (the etchant: HCl; the proton's relay: none; the surface: Si(100)-(2×1), with one Cl on each dimer atom; the site: 1; the atom's end groups: Cl; the atom's bonds to the solid: 3; the dopant: As; the kind of bond: one to the solid)", "what_changes": "the bond", "here": "to *SiCl (a dimer bond)"}, {"series": "A molecule breaks one of a surface atom's bonds (the etchant: HCl; the proton's relay: none; the surface: Si(100)-(2×1), with one Cl on each dimer atom; the site: 1; the bond: to *SiCl (a dimer bond); the atom's end groups: Cl; the atom's bonds to the solid: 3)", "what_changes": "the dopant", "here": "As"}, {"series": "A molecule breaks one of a surface atom's bonds (the etchant: HX; the proton's relay: none; the surface: Si(100)-(2×1), with one X on each dimer atom; the site: 1; the bond: to *SiX (a dimer bond); the atom's end groups: X; the atom's bonds to the solid: 3; the dopant: As)", "what_changes": "the halogen X", "here": "Cl"}], "method": {"slab": "The slab was cut from the bulk crystal, with 7 atomic layers and an H-capped back. The lowest 2 layers and their H are held. For this record DFT relaxed all but the 32 held atoms of the slab's 80 (Si₅₅AsH₁₆Cl₈), in a periodic cell of 10.87 by 10.87 Å at 90° (1.18 nm²) that is 27.5 Å high. The cell's sides and the held atoms' places were set beforehand, with our DFT code, another plane-wave PAW code.", "dft": "Plane-wave PAW DFT in VASP 6.6.1, with a cutoff of 500 eV, a 2×2 mesh of k-points shifted from Γ by 0.5 and 0.5 of a step, Gaussian smearing of 0.01 eV and a dipole correction. Each gas is one molecule in a box, at the same cutoff. The PAW datasets are VASP's As_GW, Cl_h, H_GW and Si, whose projectors are applied in real space on slabs. Structures were converged on r²SCAN+rVV10's own forces, to 0.03 eV/Å unless a doubt says otherwise, by our optimiser, in which a learned potential only chooses the next point. A few later relaxations took BFGS steps instead. Each energy is then a single point from a fresh start, with its total moment held at a whole number. Where a closed shell on a slab had orbitals that polarise easily, or a narrow gap, a start with opposed moments was tried too, and a triplet if that won, if the gap was narrow or, in r²SCAN+rVV10, if one atom had filled and empty levels close together. A molecule with a small gap was tried at other total moments. Other methods began from r²SCAN+rVV10's moments, and on a slab kept an open shell's total. The lowest state is given, and that search can miss a lower one. The values in HSE06-D3(BJ), rev-vdW-DF2 and RPBE are such single points on r²SCAN+rVV10's structures, and not those methods' own minima or saddles. RPBE has no dispersion term, so can put a state that dispersion binds, as it does a large adsorbed molecule, far too high. Short launches in RPBE start each run, seed its spins, and print the charges of r²SCAN+rVV10's orbitals, which they then hold still. Their energies and forces, of which VASP can warn, aren't used. HSE06's exact exchange is on VASP's coarser grid (PRECFOCK = Fast), which by an estimate puts about 1% of such cases off by 0.02 to 0.05 eV, or over 10% of a small value.", "search": "Paths were searched with the potential PET-MAD (PET-MAD-S 1.6, learned from r²SCAN without spin), with D3(BJ) added. From 1 choice of reacting atoms it relaxed 95 poses with the bonds half made, tried to climb from 2 of them to saddles, and drove the bonds from 10 other starts, and found 3 paths, repeats included. 3 of the lowest paths were then tried in DFT. The record gives one that runs downhill from the gas if there is one, and otherwise the lowest, preferring those without side reactions. Each saddle has a negative curvature in DFT, and was followed down on both sides. A lower path, or another reaction altogether, may exist. Any barrier between the gas and the path's start wasn't searched for in DFT. Beside those counts, a second search from 21 new starts, with another learned potential, offered DFT two further paths. The lowest product was also sought by a second search, from new starts.", "zero_point_terms": "They are harmonic, from the vibrations of 10 atoms at and around the reacting bonds, with all the others held. DFT's are from central differences of 0.03 Å, which soften the turning of an X–H, so that a free H₂'s or HF's reads up to about 200i cm⁻¹. "}, "known_errors": ["Where 17 saddles from the same search were set against experiments, mostly for small molecules on silicon and metals, r²SCAN+rVV10's energy from the gas was off by 0.38 eV on average (70% of their mean size), and too low in 16. Against seven measured activation energies of eliminations from silanes, halodisilanes and germanes in the gas, r²SCAN+rVV10 with zero-point terms was off by 0.18 eV on average (8%), and missed our mark on the changes between like reactions (0.28 eV off, or about 100% of their mean size). On those molecules ωB97M-V (7%) and CCSD(T) (5%) met our marks. The highest step of one atom's removal didn't predict the measured activation energies of eight whole etches of Si and SiO₂, and missed our mark. Three of those, all by halogens or their atoms, had a stage for which no path to a stable product was found, and the other five were off by 0.8 eV on average (about 80%). These checks, and any counts of repeated searches, are from calculations in our DFT code, another code. The quickest 26 of 28 steps that were searched afresh in both codes had the same sort of outcome, though in one a search found only a part of the path. Their r²SCAN+rVV10 barriers and other energies differed by a mean 0.018 eV (under 2%), and by at most 0.05 eV but for two reaction energies (0.13 and 0.28 eV), whose searches probably found different products. The other 2 weren't compared.", "In a random 44 steps with a whole barrier, a harder search from another seed moved that by a mean 0.04 eV (3%), and lowered no highest saddle by over 0.05 eV, but in two it found only a barrier 0.3 or 0.5 eV (5 or 48%) higher. Of eight with a partial or stray path, it lowered one by 1.05 eV (75% of those barriers' mean). Of 11 with no barrier, it gave a saddle in one. ", "Energies are electronic ones, extrapolated to no smearing, with no zero-point, thermal or entropy terms and no spin–orbit coupling. They hold for this slab and coverage, and the slab's size wasn't varied for this case.", "One dopant atom in so small a slab is very heavy doping (about 2% of its Si atoms), with no depletion layer. Where its carrier leaves the band for the reacting site, the k-mesh is coarse: in our DFT code a finer one lowered two such barriers on B-doped Si by 0.09 eV (6%). "], "doubts": ["Some of these results are doubtful; see the notes after them."], "reacting_bonds": {"mechanism_searched": "The reacting Si atom gains Cl, and the Si atom from which it parts gains H.", "site_and_mechanism": "directly", "bonds_to_form": ["Si49–Cl81", "Si52–H82"], "bonds_to_break": ["Cl81–H82", "Si49–Si52"]}, "outcome": "One saddle was found on the path.", "values": [{"quantity": "barrier", "definition": "The energy of the saddle less that of the path's start.", "eV": {"r²SCAN+rVV10": 1.71, "HSE06-D3(BJ)": 1.94, "rev-vdW-DF2": 1.56, "RPBE": 2.27}, "agreement": "The slab's 3 methods with dispersion span 0.38 eV, or 22% of r²SCAN+rVV10's value.", "zero_point_term_to_add_eV": {"r²SCAN+rVV10": -0.05}}, {"quantity": "saddle's energy from the gas", "definition": "The energy of the saddle less that of the reactants apart. It's negative where the saddle lies below the gas's level.", "eV": {"r²SCAN+rVV10": 1.55, "HSE06-D3(BJ)": 1.77, "rev-vdW-DF2": 1.41, "RPBE": 2.32}, "agreement": "The slab's 3 methods with dispersion agree on the sign, and span 0.36 eV, or 23% of r²SCAN+rVV10's value. RPBE, without dispersion, has the same sign as r²SCAN+rVV10.", "zero_point_term_to_add_eV": {"r²SCAN+rVV10": -0.04}}, {"quantity": "reverse barrier", "definition": "The energy of the saddle less that of the path's end.", "eV": {"r²SCAN+rVV10": 1.6, "HSE06-D3(BJ)": 1.81, "rev-vdW-DF2": 1.42, "RPBE": 1.41}, "agreement": "The slab's 3 methods with dispersion span 0.39 eV, or 24% of r²SCAN+rVV10's value.", "zero_point_term_to_add_eV": {"r²SCAN+rVV10": -0.11}}, {"quantity": "largest rise", "definition": "Each method's own largest rise from one state to a later one, between the reactants and the products, among the states that it calculated. In r²SCAN+rVV10 it's from the path's start to the saddle.", "eV": {"r²SCAN+rVV10": 1.71, "HSE06-D3(BJ)": 1.94, "rev-vdW-DF2": 1.56, "RPBE": 2.32}, "agreement": "The slab's 3 methods with dispersion span 0.38 eV, or 22% of r²SCAN+rVV10's value.", "zero_point_term_to_add_eV": {"r²SCAN+rVV10": -0.05}}, {"quantity": "adsorption energy", "definition": "The energy of the path's start less that of the reactants apart. It's negative where the gas binds, before it reacts. Only places near the reacting sites were searched.", "eV": {"r²SCAN+rVV10": -0.16, "HSE06-D3(BJ)": -0.17, "rev-vdW-DF2": -0.15, "RPBE": 0.05}, "agreement": "The slab's 3 methods with dispersion agree on the sign, and span 0.02 eV, or 13% of r²SCAN+rVV10's value. RPBE, without dispersion, has the opposite sign to r²SCAN+rVV10.", "zero_point_term_to_add_eV": {"r²SCAN+rVV10": 0.01}}, {"quantity": "reaction energy", "definition": "The energy of the path's end less that of the reactants apart. It's negative where the step releases energy. The product is the minimum in which this path ends, and may not be the lowest.", "eV": {"r²SCAN+rVV10": -0.05, "HSE06-D3(BJ)": -0.04, "rev-vdW-DF2": -0.01, "RPBE": 0.91}, "agreement": "The slab's 3 methods with dispersion agree on the sign, and span 0.04 eV. RPBE, without dispersion, has the opposite sign to r²SCAN+rVV10.", "zero_point_term_to_add_eV": {"r²SCAN+rVV10": 0.07}}, {"quantity": "reaction energy to the lowest product found", "definition": "The same equation's energy, to the lowest product found, which was built from another form of it by exchanging the places of unlike groups on one or two atoms, and relaxed by DFT. No path to that product was calculated. This case's series take this value. Its route or site: directly. In it Si49 is bonded to Cl81, Cl73, Si48 and Si41; Si52 is bonded to H82, Cl76, Si43 and Si44; Cl81 is bonded to Si49; H82 is bonded to Si52.", "eV": {"r²SCAN+rVV10": -0.28, "HSE06-D3(BJ)": -0.25, "rev-vdW-DF2": -0.22, "RPBE": 0.75}, "agreement": "The slab's 3 methods with dispersion agree on the sign, and span 0.06 eV, or 21% of r²SCAN+rVV10's value. RPBE, without dispersion, has the opposite sign to r²SCAN+rVV10."}], "rate_constants": {"about": "log₁₀ of rates in s⁻¹ over one saddle at one site, by harmonic transition-state theory. Each takes its method's energies, and r²SCAN+rVV10's quantum vibrations of the atoms that the zero-point terms cover, with those under 50 cm⁻¹ raised to that. The spread is that of the methods with dispersion. It isn't the whole error, since tunnelling, other paths, anharmonic motion and the other atoms' entropy are left out. None is given where a barrier is too low for the theory, or from a molecule that the method binds by under 3kT. They haven't been checked against measurements, and aren't rates of growth or etching.", "tables": [{"of": "From the gas over the saddle. It's for a free site and an ideal gas at 1 Torr, and holds while adsorbed molecules mostly desorb again. None is given where they would mostly fill the site.", "rates": [{"celsius": 25, "log10_per_second": {"r²SCAN+rVV10": -22.9, "HSE06-D3(BJ)": -26.7, "rev-vdW-DF2": -20.5, "RPBE": -35.8}, "spread_in_decades": 6.2}, {"celsius": 250, "log10_per_second": {"r²SCAN+rVV10": -11.9, "HSE06-D3(BJ)": -14.0, "rev-vdW-DF2": -10.5, "RPBE": -19.2}, "spread_in_decades": 3.5}, {"celsius": 600, "log10_per_second": {"r²SCAN+rVV10": -5.9, "HSE06-D3(BJ)": -7.2, "rev-vdW-DF2": -5.1, "RPBE": -10.3}, "spread_in_decades": 2.1}]}, {"of": "From the path's start over the saddle. The molecule can desorb instead, so this doesn't rank gases by how readily they react.", "rates": [{"celsius": 25, "log10_per_second": {"r²SCAN+rVV10": -17.0, "HSE06-D3(BJ)": -21.0, "rev-vdW-DF2": -14.4, "RPBE": null}, "spread_in_decades": 6.6}, {"celsius": 250, "log10_per_second": {"r²SCAN+rVV10": -5.2, "HSE06-D3(BJ)": -7.4, "rev-vdW-DF2": null, "RPBE": null}}]}, {"of": "Backwards from the path's end over the saddle.", "rates": [{"celsius": 25, "log10_per_second": {"r²SCAN+rVV10": -12.4, "HSE06-D3(BJ)": -15.9, "rev-vdW-DF2": -9.4, "RPBE": -9.2}, "spread_in_decades": 6.5}, {"celsius": 250, "log10_per_second": {"r²SCAN+rVV10": -1.3, "HSE06-D3(BJ)": -3.3, "rev-vdW-DF2": 0.4, "RPBE": 0.5}, "spread_in_decades": 3.7}, {"celsius": 600, "log10_per_second": {"r²SCAN+rVV10": 4.7, "HSE06-D3(BJ)": 3.5, "rev-vdW-DF2": 5.7, "RPBE": 5.8}, "spread_in_decades": 2.2}]}]}, "notes": ["HSE06-D3(BJ)'s values, and any that build on them, are less sure for the surface before the step, the path's start, the saddle and the path's end, where r²SCAN+rVV10's gap is under 0.3 eV, since exact exchange on so few k-points can open a false gap."], "states": {"about": "All of these are r²SCAN+rVV10's, unless a key names another method. An atom's number is its place in the cell, and a bonded neighbour is any atom within about 1.3 times the sum of the covalent radii, which at a saddle can be a mere contact. Energies count from the surface before the step, with any arriving gas far away. An imaginary wavenumber is from DFT's curvature along a direction that the optimiser's model gave, so its size is roughly a lower limit. Stiff vibrations are the harmonic ones above 1300 cm⁻¹, of the atoms around the reacting bonds alone. An atom's moment is that within its Voronoi cell. A slab's gap and edges are those of the whole thin slab at its k-points, surface states and underside included, so they aren't the material's own. Those points omit Γ, so they can overstate even the slab's gap, and serve only to compare states. Where a molecule has no bound empty level, its LUMO is a state of its box. The dipole is the whole cell's, and is positive where its positive end is on top. Bader's charges are left out where their basins were doubtful, and on a slab with covalent bonds between like atoms, where their signs can mislead. Hirshfeld's are on another scale, and are usually several times smaller. ", "in_order": [{"state": "the surface before the step", "is": "a minimum", "lengths_Å": {"Si49–Si52": 2.41}, "bonded_neighbours_Å": {"Si49": "Cl73 2.06, Si48 2.34, Si41 2.36, Si52 2.41", "Si52": "Cl76 2.06, Si43 2.34, Si44 2.35, Si49 2.41"}, "hirshfeld_charges_e": {"Si49": 0.09, "Si52": 0.09}, "moments_muB": {"cell": 1.0}, "gap_eV": {"r²SCAN+rVV10": 0.0, "HSE06-D3(BJ)": 0.0}, "dipole_e_Å": -0.64}, {"state": "the arriving gas", "is": "a molecule of HCl", "lengths_Å": {"Cl81–H82": 1.28}, "stiff_vibrations_per_cm": [2979], "bonded_neighbours_Å": {"Cl81": "H82 1.28", "H82": "Cl81 1.28"}, "hirshfeld_charges_e": {"Cl81": -0.11, "H82": 0.11}, "homo_lumo_gap_eV": {"r²SCAN+rVV10": 7.79, "HSE06-D3(BJ)": 8.3}}, {"state": "the path's start", "is": "a minimum", "energy_eV": -0.16, "lengths_Å": {"Si49–Cl81": 5.24, "Si52–H82": 4.0, "Cl81–H82": 1.28, "Si49–Si52": 2.4}, "stiff_vibrations_per_cm": [2921], "bonded_neighbours_Å": {"Si49": "Cl73 2.06, Si48 2.34, Si41 2.35, Si52 2.40", "Si52": "Cl76 2.06, Si43 2.34, Si44 2.35, Si49 2.40", "Cl81": "H82 1.28", "H82": "Cl81 1.28"}, "hirshfeld_charges_e": {"Si49": 0.09, "Si52": 0.09, "Cl81": -0.12, "H82": 0.07}, "moments_muB": {"cell": 1.0}, "gap_eV": {"r²SCAN+rVV10": 0.0, "HSE06-D3(BJ)": 0.0}, "dipole_e_Å": -0.84}, {"state": "the saddle", "is": "a saddle", "energy_eV": 1.55, "lengths_Å": {"Si49–Cl81": 3.09, "Si52–H82": 1.75, "Cl81–H82": 1.8, "Si49–Si52": 2.95}, "angles_deg": {"H82–Cl81–Si49": 29, "Si52–Si49–Cl81": 61, "Cl81–H82–Si52": 121, "Si49–Si52–H82": 33}, "imaginary_wavenumber_per_cm": 734, "bonded_neighbours_Å": {"Si49": "H82 1.75, Cl73 2.04, Si41 2.34, Si48 2.34", "Si52": "H82 1.75, Cl76 2.04, Si44 2.34, Si43 2.34", "Cl81": "none", "H82": "Si49 1.75, Si52 1.75"}, "hirshfeld_charges_e": {"Si49": 0.15, "Si52": 0.15, "Cl81": -0.2, "H82": -0.04}, "moments_muB": {"cell": 1.0}, "gap_eV": {"r²SCAN+rVV10": 0.0, "HSE06-D3(BJ)": 0.0}, "dipole_e_Å": -0.8}, {"state": "the path's end", "is": "a minimum", "energy_eV": -0.05, "lengths_Å": {"Si49–Cl81": 2.06, "Si52–H82": 1.51, "Cl81–H82": 2.53, "Si49–Si52": 3.48}, "stiff_vibrations_per_cm": [2027], "bonded_neighbours_Å": {"Si49": "Cl81 2.06, Cl73 2.08, Si48 2.36, Si41 2.37", "Si52": "H82 1.51, Cl76 2.03, Si43 2.31, Si44 2.32", "Cl81": "Si49 2.06", "H82": "Si52 1.51"}, "hirshfeld_charges_e": {"Si49": 0.17, "Si52": 0.14, "Cl81": -0.07, "H82": -0.1}, "moments_muB": {"cell": 1.0}, "gap_eV": {"r²SCAN+rVV10": 0.0, "HSE06-D3(BJ)": 0.0}, "dipole_e_Å": -0.63}]}, "structures": {"about": "Positions in Å of the reacting groups and the atoms that hold them, with the vacuum along +z. The minima and saddles are r²SCAN+rVV10's. The slab is periodic in its plane, so two bonded atoms may be printed a cell apart.", "the path's start": "Si41 4.12 6.75 13.72; Si43 4.00 1.41 13.70; Si44 6.75 4.12 13.72; Si48 1.41 4.00 13.70; Si49 3.22 4.91 14.88; Si52 4.91 3.22 14.88; Cl73 2.76 5.43 16.82; Cl76 5.44 2.76 16.82; Cl81 2.78 2.76 19.63; H82 3.23 3.17 18.50", "the saddle": "Si41 4.17 6.78 13.69; Si43 3.98 1.38 13.77; Si44 6.78 4.17 13.68; Si48 1.38 3.98 13.78; Si49 3.06 5.14 14.92; Si52 5.14 3.06 14.92; Cl73 2.44 6.19 16.56; Cl76 6.20 2.45 16.56; Cl81 2.85 2.83 16.97; H82 3.77 3.77 15.74", "the path's end": "Si41 4.13 6.75 13.76; Si43 4.00 1.32 13.65; Si44 6.88 4.12 13.66; Si48 1.41 4.01 13.75; Si49 2.78 5.36 15.12; Si52 5.23 2.93 14.77; Cl73 1.51 6.88 15.77; Cl76 5.73 2.50 16.70; Cl81 3.29 4.70 17.00; H82 4.20 4.02 14.74"}, "notes_on_the_results": {"doubts": ["Another proposed path, which might be lower, came to nothing in DFT. It reacted in another way first.", "In the surface before the step, the path's start, the saddle and the path's end the slab has no gap over its k-points, as where a carrier spreads through it, so its total moment is only the one that was imposed. "]}, "run_times": ["r²SCAN+rVV10 relaxation in VASP, with the learned potential PET-MAD choosing the steps (80 atoms): 1,641 s on 16 vCPUs (AMD EPYC).", "r²SCAN+rVV10 single point in VASP, after a rough start in RPBE, 10 runs (80 to 82 atoms): 431 to 1,041 s each on 32 vCPUs (AMD EPYC, Intel Xeon).", "search for the step's paths with the learned potential PET-MAD and D3(BJ) (82 atoms): 2,649 s on 16 vCPUs (AMD EPYC).", "starts for a second search with the learned potential PET-MAD and D3(BJ) (82 atoms): 283 s on 8 vCPUs (AMD EPYC).", "searches for saddles and their ends with a learned potential, and not DFT (82 atoms): 75 s on one shared H100.", "single points on a second search's paths with the learned potential PET-MAD and D3(BJ) (82 atoms): 76 s on 4 vCPUs (AMD EPYC).", "r²SCAN+rVV10 relaxation in VASP, with the learned potential PET-MAD choosing the steps, 5 runs (80 to 82 atoms): 456 to 1,374 s each on 32 vCPUs (AMD EPYC, Intel Xeon).", "r²SCAN+rVV10 relaxation of a molecule in VASP, with the learned potential PET-MAD choosing the steps (2 atoms): 57 s on 8 vCPUs (AMD EPYC).", "r²SCAN+rVV10 single point of a molecule in VASP, after a rough start in RPBE (2 atoms): 91 s on 8 vCPUs (AMD EPYC).", "r²SCAN+rVV10 search for saddles and their ends in VASP, with the learned potential PET-MAD choosing the steps (82 atoms): 74,711 s on 32 vCPUs (AMD EPYC).", "search for the lowest product with the learned potential PET-MAD and D3(BJ) (82 atoms): 185 s on 16 vCPUs (AMD EPYC).", "first guesses at the step's saddles with the learned potential PET-MAD and D3(BJ) (82 atoms): 277 s on 16 vCPUs (AMD EPYC).", "relaxations with a learned potential, and not DFT (82 atoms): 28 s on one shared H100.", "checks of the proposed structures with the learned potential PET-MAD and D3(BJ) (82 atoms): 19 s on 8 vCPUs (Intel Xeon).", "r²SCAN+rVV10 relaxation in VASP, by BFGS steps (82 atoms): 1,385 s on 32 vCPUs (Intel Xeon).", "rev-vdW-DF2 single point in VASP, after a rough start in RPBE, 5 runs (80 to 82 atoms): 331 to 441 s each on 32 vCPUs (AMD EPYC, Intel Xeon).", "RPBE single point in VASP, after a rough start in RPBE, 5 runs (80 to 82 atoms): 170 to 393 s each on 32 vCPUs (AMD EPYC, Intel Xeon).", "HSE06-D3(BJ) single point in VASP, after a rough start in RPBE, 5 runs (80 to 82 atoms): 1,490 to 3,035 s each on 32 vCPUs (AMD EPYC, Intel Xeon).", "rev-vdW-DF2 single point of a molecule in VASP, after a rough start in RPBE (2 atoms): 48 s on 8 vCPUs (AMD EPYC).", "RPBE single point of a molecule in VASP, after a rough start in RPBE (2 atoms): 26 s on 8 vCPUs (AMD EPYC).", "HSE06-D3(BJ) single point of a molecule in VASP, after a rough start in RPBE (2 atoms): 37 s on 8 vCPUs (AMD EPYC).", "r²SCAN+rVV10 force constants by finite differences in VASP, 4 runs (80 to 82 atoms): 6,924 to 9,425 s each on 32 vCPUs (AMD EPYC).", "r²SCAN+rVV10 force constants by finite differences in VASP (2 atoms): 359 s on 8 vCPUs (AMD EPYC)."]}